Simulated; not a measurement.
{"formula": "La3Au2Zn2Si4", "space_group": "Immm", "property": "electric field gradients and quadrupole couplings", "method": {"name": "r²SCAN", "program": "dft", "known_error": "These runs use's own PAW data, which differ from the ground state's."}, "notes": ["The gradients are for atoms at rest. Vzz is the tensor's principal value of largest size. A coupling is the size of eQVzz/h, for the isotope's tabulated quadrupole moment Q (Stone, IAEA, INDC(NDS)-0833, 2021). A site's number counts its element's sites in the structure's order.", "Spin–orbit coupling is left out, which can move the gradients at and beside Au. In our tests it moved some heavy elements' by next to nothing, and Bi's in Bi₂Se₃ by over half."], "caution": "Some of these results are doubtful; see the notes after them.", "values": {"sites": {"La1": {"Vzz_1e21_V_per_m2": -2.3, "asymmetry": 0.38, "isotope": "139La", "quadrupole_coupling_size_MHz": 11.4, "highest_NQR_line_MHz": 2.42}, "La2": {"Vzz_1e21_V_per_m2": 3.67, "asymmetry": 0.86, "isotope": "139La", "quadrupole_coupling_size_MHz": 18.3, "highest_NQR_line_MHz": 3.61}, "Au": {"Vzz_1e21_V_per_m2": 31.4, "asymmetry": 0.2, "Vzz_axis": "along a", "isotope": "197Au", "quadrupole_coupling_size_MHz": 415, "highest_NQR_line_MHz": 209}, "Zn": {"Vzz_1e21_V_per_m2": -3.6, "asymmetry": 0.01, "isotope": "67Zn", "quadrupole_coupling_size_MHz": 10.6, "highest_NQR_line_MHz": 3.19}, "Si1": {"Vzz_1e21_V_per_m2": 1.7, "asymmetry": 0.69}, "Si2": {"Vzz_1e21_V_per_m2": -0.54, "asymmetry": 0.83}}}, "structure": {"cell": {"a": 4.306, "b": 4.311, "c": 25.045}, "sites": [["La", "2a", 0, 0, 0], ["La", "4j", 0.5, 0, 0.3513], ["Au", "4j", 0.5, 0, 0.096], ["Zn", "4i", 0, 0, 0.2498], ["Si", "4i", 0, 0, 0.4522], ["Si", "4j", 0.5, 0, 0.1948]], "relaxed_in": "r²SCAN", "starting_structure": "a calculated one from the Open Quantum Materials Database"}, "ground_state": {"method": "r²SCAN", "program": "dft", "energy_above_hull_meV_per_atom": 3, "magnetic_order": "none"}, "notes_on_the_results": {"notes": ["By Löwdin's projections in the DFT code, Au's d orbitals hold 9.52 electrons, and dxy + dx²−y² − (dxz + dyz)/2 − dz² is −0.07, with z along the axis of Vzz. These counts move charge from anions to cations, so they compare only between sites with like neighbours, and to about 0.03 electron. A positive imbalance makes Vzz more positive, but uneven p orbitals, which aren't counted, often outweigh it.", "The gradient at Au is less sure than the known error says. Those of linear gold(I) were 11 to 38% too small, and those of square-planar gold(III) up to 1.9 mm/s off, most of all where the measured one is near zero.", "At La1, La2, Zn, Si1 and Si2, a coarser mesh of k-points may change the gradient by up to a quarter, or by 0.04 × 10²¹ V/m² where it is small.", "Where the asymmetry is near 1, Vzz's sign and axis say little."]}, "run_times": {"this_property": ["r²SCAN single point with electric field gradients (11 atoms, 880 k-points): 78 s on 4 vCPUs (Intel Xeon).", "r²SCAN single point with electric field gradients on a coarser k-mesh as a check (11 atoms, 400 k-points): 92 s on 4 vCPUs (Intel Xeon).", "r²SCAN single point (11 atoms, 400 k-points): 36 s on 4 vCPUs (AMD EPYC).", "Together these used 14 vCPU-minutes."]}}